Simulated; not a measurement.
{"material": "In₀.₀₆₂₅Al₀.₉₃₇₅N/GaN on In₀.₀₆₂₅Al₀.₉₃₇₅N(0001)", "family": "junctions of wurtzite nitrides and oxides", "design": {"substrate": "In0.0625Al0.9375N", "face": "0001", "first": "In0.0625Al0.9375N", "second": "GaN"}, "junction": "In₀.₀₆₂₅Al₀.₉₃₇₅N/GaN on In₀.₀₆₂₅Al₀.₉₃₇₅N(0001)", "substrate": "In0.0625Al0.9375N", "face": "0001", "method": "VASP. Each layer is strained to the substrate's lattice and relaxed in r²SCAN+rVV10. Its band edges are HSE06's, plus the shift that spin–orbit coupling gives the valence edge in r²SCAN. A superlattice of the two, relaxed in r²SCAN, lines them up. An alloy's conduction edge is the centre of its lowest unfolded valley.", "check_against_measurements": {"summary": "Against ten measured wurtzite junctions, all with GaN or ZnO as one side, changes in the barrier for holes were worse than predicting none. That comes from ScAlN on GaN, which missed a second-hand value (Jin et al., 2020, as quoted by Lonergan et al., 2026) by 0.79 eV. Our DFT code gives the same barrier within 0.01, and the cause is unchecked. Scandium was left out of these rules after that was seen. The other nine missed by 0.07 on average, where their measured barriers average only 0.11 and none is over 0.25, so they miss the bar too. Of four barriers for electrons, two came out at about half the measured value, and one at over twice it. Larger barriers are unchecked, and the gaps weren't scored.", "properties": {"barrier for electrons": {"bar": "missed, with only four measured junctions against the six needed, which were 0.18 eV off on barriers that average 0.33", "least_change_taken_as_resolved": "0.35 eV"}, "barrier for holes": {"bar": "missed, with an error in a change of 0.25 eV, or 0.09 without one junction with scandium, where predicting no change has 0.17 and the bar is half of that", "least_change_taken_as_resolved": "0.35 eV"}}, "failed": {"barrier for holes, counting one junction with scandium, which was then left out of the family": "an error in a change of 0.25 eV, against a bar of 0.09 and 0.17 for predicting no change"}}, "limits": "The atoms are at rest and the interfaces abrupt. Each layer is taken as coherent and uniform, whether or not it could be grown so. This method's gaps are mostly too small, by up to about 0.3 eV in cubic III–V compounds, 0.5 in cubic II–VI ones and 0.9 in ZnO, so it can close a narrow gap that is really open. On this polar face the layers' polarisation gives them fields. The barriers are the steps at the interfaces, without those. An alloy's small cell can split its top valence bands without any strain, which lifts its valence edge. The small cell also mixes the valleys, so the conduction edge can lie 0.3 eV above the cell's lowest level, and is then uncertain by about 0.1. The line-up is the mean over two cuts of the alloy's cell, of which the first is shown.", "definition": "A barrier is the step in energy that a carrier meets in passing from the first layer into the second, as the mean of the superlattice's two interfaces. For electrons it is the second layer's conduction edge less the first's, and for holes the first layer's valence edge less the second's.", "barriers_eV": {"HSE06": {"electrons": -0.965, "holes": -0.692}, "HSE06 with spin–orbit coupling": {"electrons": -0.965, "holes": -0.68}}, "alignment_as_calculated": "of type I, with both carriers in the second layer", "fields_along_0001_in_the_superlattices_layers_MV_per_cm": [4.4, -4.1], "first_layer": {"material": "In0.0625Al0.9375N", "cell": "one special quasirandom structure of 32 atoms", "unstrained_a_by_Vegards_law_A": 3.129, "mean_strain_in_plane_percent": 0.0, "strain_along_growth_axis_percent": 0.12, "mean_tensile_stress_in_plane_GPa": 0.1, "mean_bond_lengths_A": {"Al–N": 1.895, "In–N": 2.082}, "band_gap_eV": {"HSE06": 4.96, "HSE06 with spin–orbit coupling": 4.946}, "HSE06_valleys_above_conduction_edge_eV": {"Γ": [0.0], "U": [1.08, 1.08, 1.08], "K": [1.26], "M": [1.94, 1.94, 1.94]}, "r2SCAN_splitting_of_top_two_valence_bands_by_strain_and_the_cells_low_symmetry_eV": 0.029, "structure_before_relaxing": {"cell_A": [[6.258, 0.0, 0.0], [-3.129, 5.42, 0.0], [0.0, 0.0, 10.034]], "symbols": ["In", "N", "Al", "N", "Al", "N", "Al", "N", "Al", "N", "Al", "N", "Al", "N", "Al", "N", "Al", "N", "Al", "N", "Al", "N", "Al", "N", "Al", "N", "Al", "N", "Al", "N", "Al", "N"], "positions_A": [[-0.0, 1.807, 1.254], [-0.0, 1.807, 3.136], [1.564, 0.903, 3.763], [1.564, 0.903, 0.627], [-0.0, 1.807, 6.271], [-0.0, 1.807, 8.153], [1.564, 0.903, 8.78], [1.564, 0.903, 5.644], [-1.564, 4.516, 1.254], [-1.564, 4.516, 3.136], [-0.0, 3.613, 3.763], [-0.0, 3.613, 0.627], [-1.564, 4.516, 6.271], [-1.564, 4.516, 8.153], [-0.0, 3.613, 8.78], [-0.0, 3.613, 5.644], [3.129, 1.807, 1.254], [3.129, 1.807, 3.136], [4.694, 0.903, 3.763], [4.694, 0.903, 0.627], [3.129, 1.807, 6.271], [3.129, 1.807, 8.153], [4.694, 0.903, 8.78], [4.694, 0.903, 5.644], [1.564, 4.516, 1.254], [1.564, 4.516, 3.136], [3.129, 3.613, 3.763], [3.129, 3.613, 0.627], [1.564, 4.516, 6.271], [1.564, 4.516, 8.153], [3.129, 3.613, 8.78], [3.129, 3.613, 5.644]]}, "structure_after_relaxing": {"cell_A": [[6.258, 0.0, 0.0], [-3.129, 5.42, 0.0], [0.0, 0.0, 10.046]], "symbols": ["In", "N", "Al", "N", "Al", "N", "Al", "N", "Al", "N", "Al", "N", "Al", "N", "Al", "N", "Al", "N", "Al", "N", "Al", "N", "Al", "N", "Al", "N", "Al", "N", "Al", "N", "Al", "N"], "positions_A": [[-0.0, 1.807, 1.265], [-0.0, 1.807, 3.382], [1.584, 0.892, 3.807], [1.687, 0.832, 0.563], [0.0, 1.807, 6.256], [-0.0, 1.807, 8.177], [1.581, 0.894, 8.73], [1.577, 0.896, 5.699], [-1.554, 4.523, 1.228], [-1.559, 4.52, 3.152], [0.0, 3.635, 3.807], [0.0, 3.755, 0.563], [-1.573, 4.511, 6.268], [-1.578, 4.509, 8.155], [0.0, 3.632, 8.73], [-0.0, 3.628, 5.699], [3.129, 1.794, 1.228], [3.129, 1.8, 3.152], [4.674, 0.892, 3.807], [4.571, 0.832, 0.563], [3.129, 1.816, 6.268], [3.129, 1.822, 8.155], [4.677, 0.894, 8.73], [4.681, 0.896, 5.699], [1.554, 4.523, 1.228], [1.559, 4.52, 3.152], [3.129, 3.613, 3.739], [3.129, 3.613, 0.65], [1.573, 4.511, 6.268], [1.578, 4.509, 8.155], [3.129, 3.613, 8.772], [3.129, 3.613, 5.645]]}}, "second_layer": {"material": "GaN", "cell": "four atoms", "unstrained_a_by_Vegards_law_A": 3.182, "mean_strain_in_plane_percent": -1.67, "strain_along_growth_axis_percent": 0.83, "mean_tensile_stress_in_plane_GPa": -8.0, "mean_bond_lengths_A": {"Ga–N": 1.931}, "band_gap_eV": {"HSE06": 3.303, "HSE06 with spin–orbit coupling": 3.301}, "HSE06_valleys_above_conduction_edge_eV": {"Γ": [0.0], "U": [2.04, 2.04, 2.04], "K": [2.78], "M": [3.28, 3.28, 3.28]}, "r2SCAN_splitting_of_top_two_valence_bands_eV": 0.005, "structure_before_relaxing": {"cell_A": [[3.129, 0.0, 0.0], [-1.564, 2.71, 0.0], [0.0, 0.0, 5.233]], "symbols": ["Ga", "N", "Ga", "N"], "positions_A": [[-0.0, 1.807, 1.308], [-0.0, 1.807, 3.271], [1.564, 0.903, 3.925], [1.564, 0.903, 0.654]]}, "structure_after_relaxing": {"cell_A": [[3.129, 0.0, 0.0], [-1.564, 2.71, 0.0], [0.0, 0.0, 5.224]], "symbols": ["Ga", "N", "Ga", "N"], "positions_A": [[0.0, 1.807, 1.313], [-0.0, 1.807, 3.258], [1.564, 0.903, 3.925], [1.565, 0.903, 0.646]]}}, "superlattice_before_relaxing": {"cell_A": [[6.258, 0.0, 0.0], [-3.129, 5.42, 0.0], [0.0, 0.0, 30.741]], "symbols": ["In", "N", "Al", "N", "Al", "N", "Al", "N", "Al", "N", "Al", "N", "Al", "N", "Al", "N", "Al", "N", "Al", "N", "Al", "N", "Al", "N", "Al", "N", "Al", "N", "Al", "N", "Al", "N", "In", "N", "Al", "N", "Al", "N", "Al", "N", "Al", "N", "Al", "N", "Al", "N", "Al", "N", "Ga", "N", "Ga", "N", "Ga", "N", "Ga", "N", "Ga", "N", "Ga", "N", "Ga", "N", "Ga", "N", "Ga", "N", "Ga", "N", "Ga", "N", "Ga", "N", "Ga", "N", "Ga", "N", "Ga", "N", "Ga", "N", "Ga", "N", "Ga", "N", "Ga", "N", "Ga", "N", "Ga", "N", "Ga", "N", "Ga", "N", "Ga", "N"], "positions_A": [[-0.0, 1.807, 1.265], [-0.0, 1.807, 3.382], [1.584, 0.892, 3.807], [1.687, 0.832, 0.563], [-0.0, 1.807, 6.256], [-0.0, 1.807, 8.177], [1.581, 0.894, 8.73], [1.577, 0.896, 5.699], [-1.554, 4.523, 1.228], [-1.559, 4.52, 3.152], [0.0, 3.635, 3.807], [-0.0, 3.755, 0.563], [-1.573, 4.511, 6.268], [-1.578, 4.509, 8.155], [0.0, 3.632, 8.73], [0.0, 3.628, 5.699], [3.129, 1.794, 1.228], [3.129, 1.8, 3.152], [4.674, 0.892, 3.807], [4.571, 0.832, 0.563], [3.129, 1.816, 6.268], [3.129, 1.822, 8.155], [4.677, 0.894, 8.73], [4.681, 0.896, 5.699], [1.554, 4.523, 1.228], [1.559, 4.52, 3.152], [3.129, 3.613, 3.739], [3.129, 3.613, 0.65], [1.573, 4.511, 6.268], [1.578, 4.509, 8.155], [3.129, 3.613, 8.772], [3.129, 3.613, 5.645], [-0.0, 1.807, 11.311], [-0.0, 1.807, 13.428], [1.584, 0.892, 13.853], [1.687, 0.832, 10.609], [-1.554, 4.523, 11.274], [-1.559, 4.52, 13.198], [0.0, 3.635, 13.853], [-0.0, 3.755, 10.609], [3.129, 1.794, 11.274], [3.129, 1.8, 13.198], [4.674, 0.892, 13.853], [4.571, 0.832, 10.609], [1.554, 4.523, 11.274], [1.559, 4.52, 13.198], [3.129, 3.613, 13.786], [3.129, 3.613, 10.696], [0.0, 1.807, 16.382], [-0.0, 1.807, 18.327], [1.564, 0.903, 18.994], [1.565, 0.903, 15.715], [0.0, 1.807, 21.606], [-0.0, 1.807, 23.551], [1.564, 0.903, 24.218], [1.565, 0.903, 20.939], [0.0, 1.807, 26.83], [-0.0, 1.807, 28.775], [1.564, 0.903, 29.442], [1.565, 0.903, 26.163], [-1.564, 4.516, 16.382], [-1.565, 4.516, 18.327], [-0.0, 3.613, 18.994], [0.0, 3.613, 15.715], [-1.564, 4.516, 21.606], [-1.565, 4.516, 23.551], [-0.0, 3.613, 24.218], [0.0, 3.613, 20.939], [-1.564, 4.516, 26.83], [-1.565, 4.516, 28.775], [-0.0, 3.613, 29.442], [0.0, 3.613, 26.163], [3.129, 1.807, 16.382], [3.129, 1.807, 18.327], [4.693, 0.903, 18.994], [4.694, 0.903, 15.715], [3.129, 1.807, 21.606], [3.129, 1.807, 23.551], [4.693, 0.903, 24.218], [4.694, 0.903, 20.939], [3.129, 1.807, 26.83], [3.129, 1.807, 28.775], [4.693, 0.903, 29.442], [4.694, 0.903, 26.163], [1.565, 4.516, 16.382], [1.564, 4.516, 18.327], [3.129, 3.613, 18.994], [3.129, 3.613, 15.715], [1.565, 4.516, 21.606], [1.564, 4.516, 23.551], [3.129, 3.613, 24.218], [3.129, 3.613, 20.939], [1.565, 4.516, 26.83], [1.564, 4.516, 28.775], [3.129, 3.613, 29.442], [3.129, 3.613, 26.163]]}, "superlattice_after_relaxing": {"cell_A": [[6.258, 0.0, 0.0], [-3.129, 5.42, 0.0], [0.0, 0.0, 30.741]], "symbols": ["In", "N", "Al", "N", "Al", "N", "Al", "N", "Al", "N", "Al", "N", "Al", "N", "Al", "N", "Al", "N", "Al", "N", "Al", "N", "Al", "N", "Al", "N", "Al", "N", "Al", "N", "Al", "N", "In", "N", "Al", "N", "Al", "N", "Al", "N", "Al", "N", "Al", "N", "Al", "N", "Al", "N", "Ga", "N", "Ga", "N", "Ga", "N", "Ga", "N", "Ga", "N", "Ga", "N", "Ga", "N", "Ga", "N", "Ga", "N", "Ga", "N", "Ga", "N", "Ga", "N", "Ga", "N", "Ga", "N", "Ga", "N", "Ga", "N", "Ga", "N", "Ga", "N", "Ga", "N", "Ga", "N", "Ga", "N", "Ga", "N", "Ga", "N", "Ga", "N"], "positions_A": [[-0.0, 1.807, 1.285], [-0.0, 1.807, 3.395], [1.583, 0.893, 3.829], [1.691, 0.83, 0.595], [-0.0, 1.807, 6.277], [-0.0, 1.807, 8.184], [1.581, 0.894, 8.744], [1.577, 0.896, 5.709], [-1.555, 4.522, 1.257], [-1.559, 4.52, 3.169], [-0.0, 3.635, 3.829], [-0.0, 3.759, 0.595], [-1.573, 4.512, 6.286], [-1.578, 4.509, 8.161], [-0.0, 3.633, 8.744], [-0.0, 3.628, 5.709], [3.129, 1.795, 1.257], [3.129, 1.8, 3.169], [4.675, 0.893, 3.829], [4.567, 0.831, 0.595], [3.129, 1.816, 6.286], [3.129, 1.822, 8.161], [4.676, 0.894, 8.744], [4.681, 0.897, 5.709], [1.554, 4.522, 1.257], [1.559, 4.52, 3.169], [3.129, 3.613, 3.764], [3.129, 3.613, 0.683], [1.572, 4.512, 6.286], [1.578, 4.509, 8.161], [3.129, 3.613, 8.786], [3.129, 3.613, 5.657], [0.0, 1.807, 11.318], [0.0, 1.807, 13.42], [1.584, 0.892, 13.85], [1.688, 0.832, 10.611], [-1.553, 4.523, 11.282], [-1.56, 4.519, 13.194], [0.0, 3.636, 13.85], [0.0, 3.756, 10.611], [3.129, 1.794, 11.282], [3.129, 1.802, 13.194], [4.674, 0.892, 13.85], [4.57, 0.832, 10.611], [1.553, 4.523, 11.282], [1.56, 4.519, 13.194], [3.129, 3.613, 13.788], [3.129, 3.613, 10.697], [0.0, 1.807, 16.361], [0.0, 1.806, 18.318], [1.562, 0.905, 18.982], [1.578, 0.896, 15.727], [0.0, 1.806, 21.592], [0.0, 1.806, 23.542], [1.563, 0.903, 24.201], [1.564, 0.903, 20.934], [-0.0, 1.806, 26.822], [-0.0, 1.806, 28.785], [1.583, 0.892, 29.399], [1.562, 0.904, 26.153], [-1.57, 4.513, 16.39], [-1.568, 4.514, 18.336], [0.0, 3.61, 18.982], [0.0, 3.629, 15.727], [-1.562, 4.517, 21.592], [-1.562, 4.517, 23.542], [0.0, 3.61, 24.201], [0.0, 3.612, 20.934], [-1.57, 4.513, 26.794], [-1.575, 4.51, 28.74], [-0.0, 3.635, 29.399], [-0.0, 3.609, 26.153], [3.129, 1.813, 16.39], [3.129, 1.81, 18.336], [4.696, 0.905, 18.982], [4.68, 0.896, 15.727], [3.129, 1.803, 21.592], [3.129, 1.802, 23.542], [4.695, 0.903, 24.201], [4.694, 0.903, 20.934], [3.129, 1.813, 26.794], [3.129, 1.819, 28.74], [4.674, 0.892, 29.399], [4.696, 0.904, 26.153], [1.571, 4.513, 16.39], [1.568, 4.514, 18.336], [3.129, 3.613, 18.997], [3.129, 3.613, 15.687], [1.562, 4.517, 21.592], [1.562, 4.517, 23.542], [3.129, 3.612, 24.186], [3.129, 3.612, 20.945], [1.57, 4.513, 26.794], [1.575, 4.51, 28.741], [3.129, 3.613, 29.436], [3.129, 3.613, 26.131]]}, "run_times": ["r²SCAN+rVV10 relaxation of a strained layer in VASP, 2 runs (4 to 32 atoms): 110 to 1,065 s each on 16 vCPUs (AMD EPYC, Intel Xeon).", "r²SCAN and HSE06 levels of a strained layer in VASP, 2 runs (4 to 32 atoms): 292 to 823 s each on 16 vCPUs (AMD EPYC).", "r²SCAN levels of a strained layer, without and with spin–orbit coupling, in VASP, 2 runs (4 to 32 atoms): 67 to 430 s each on 16 vCPUs (AMD EPYC, Intel Xeon).", "r²SCAN relaxation of the superlattice in VASP, 2 runs (96 atoms): 2,361 to 2,458 s each on 60 vCPUs (AMD EPYC, Intel Xeon)."]}